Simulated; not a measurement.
{"material": "amorphous In₇₅Sn₁₅Hf₁₀ oxide", "family": "amorphous oxide semiconductors", "design": {"base": "In", "second": "Sn", "second_percent": 15, "third": "Hf", "third_percent": 10, "fourth": null, "fourth_percent": 0}, "nominal_atomic_percent": {"Hf": 3.81, "In": 28.57, "O": 61.9, "Sn": 5.71}, "method": "One cell of this glass, which learned potentials quenched from the melt and DFT then relaxed. One cell's values scatter about the glass's. Springs kept the hot anions from pairing. So fast a quench leaves more disorder than a real glass has, and the composition may really crystallise or unmix. VASP then calculated the cells in r²SCAN+rVV10 at one k-point, without spin. A cell counts as relaxed if no force is over 0.15 eV/Å. A learned potential proposes how the ions follow a strain or a field, and directions in which it slides are pinned. That can leave one cell's modulus a fifth too high. The moduli are Voigt's averages, an upper bound. Neighbours are counted within 1.32 times the cation's usual distance to its three nearest anions, and their means are over the cations. The mean bond length averages each kind of bond's median. The formation energy is from the elements' crystals and molecules, whose runs had their own cutoff and k-meshes, with no correction. The electrons' responses are plain r²SCAN's. The spectrum is of independent electrons on a finer mesh, with the empty bands raised by HSE06's shift. Tauc's line is fitted where α is 30,000 to 200,000 per cm, and no gap is given where it ends well below the cells' lowest transitions. The index is at 633 nm, from ε∞ in a finite field, with that spectrum's dispersion.", "check_against_measurements": {"summary": "Against measurements on dense films and bulk glasses of oxides and oxynitrides, this method's mean error, and its root-mean-square error in a change, were: density 1% low and 5% (45 cases); Young's modulus 18% low and 21% (29 cases); index 1% high and 3% (34 cases); dielectric constant κ 3% low and 37% (76 cases); Tauc gap 13% low and 23% (31 cases, and 1 with no value). Over amorphous materials of all sorts, they were 1% high and 2% for 50 bond lengths, and 1% high and 13% for 53 coordination numbers. No formation energy or thermal conductivity was compared.", "properties": {"density": {"bar": "met", "least_change_taken_as_resolved": "12%"}, "Young's modulus": {"bar": "missed, with an error in a change of 21% (23% among films), against a bar of 11% and 64% for predicting no change", "least_change_taken_as_resolved": "26%"}, "refractive index": {"bar": "missed, with an error in a change of 4.1% among films, against a bar of 3.5% and 19% for predicting no change", "least_change_taken_as_resolved": "7%"}, "dielectric constant κ": {"bar": "missed, with an error in a change of 37% (45% among films), against a bar of 15% and 90% for predicting no change", "least_change_taken_as_resolved": "57%"}, "mean bond length": {"bar": "missed, with an error in a change of 2.7% among films, against a bar of 2% and 22% for predicting no change", "least_change_taken_as_resolved": "4%"}, "mean coordination number": {"bar": "missed, with an error in a change of 13% (15% among films), against a bar of 10% and 69% for predicting no change", "least_change_taken_as_resolved": "17%"}}}, "atoms_in_the_cell": {"Hf": 3, "In": 28, "O": 60, "Sn": 6}, "density_g_per_cm3": 6.885, "youngs_modulus_gpa": 103.898, "mean_coordination": 5.568, "mean_bond_length_angstrom": 2.129, "formation_energy_ev_per_atom": -1.938, "bulk_modulus_gpa": 114.372, "shear_modulus_gpa": 38.521, "failures": [], "structure_from_the_learned_potential": {"cubic_cell_side_angstrom": 10.956, "positions_angstrom": {"Hf": [[9.469, 5.486, 6.385], [0.969, 0.869, 5.38], [1.803, 3.033, 2.895]], "In": [[10.136, 6.531, 3.426], [8.63, 6.201, 9.64], [5.141, 2.832, 1.023], [9.154, 2.885, 3.345], [3.318, 0.334, 2.811], [7.171, 7.756, 6.035], [8.632, 3.142, 10.473], [2.258, 10.532, 8.339], [2.343, 8.789, 5.211], [0.952, 1.779, 10.841], [5.747, 1.303, 8.801], [7.811, 9.759, 8.542], [4.831, 6.418, 0.107], [10.909, 10.563, 2.523], [0.126, 8.91, 10.206], [6.38, 4.661, 7.469], [7.801, 8.573, 0.816], [5.048, 4.983, 3.87], [8.116, 10.558, 4.095], [1.052, 5.477, 0.319], [0.73, 2.969, 7.992], [3.528, 4.161, 9.031], [7.392, 0.695, 1.013], [8.487, 1.892, 6.599], [1.976, 5.299, 5.428], [3.887, 2.492, 6.225], [4.168, 7.786, 8.113], [5.234, 10.199, 6.02]], "O": [[6.656, 2.165, 10.599], [1.231, 1.031, 1.777], [10.788, 4.914, 7.761], [2.33, 6.921, 6.652], [2.814, 6.76, 0.633], [0.776, 6.362, 2.186], [8.666, 10.268, 2.036], [8.876, 2.08, 1.428], [4.706, 8.254, 10.079], [5.206, 4.082, 5.675], [6.84, 10.189, 10.492], [7.797, 6.387, 7.477], [1.658, 10.425, 3.891], [2.405, 3.895, 6.91], [0.973, 3.628, 1.171], [0.508, 7.978, 4.433], [1.82, 8.397, 8.964], [10.118, 10.495, 4.495], [8.724, 4.868, 3.371], [5.533, 6.391, 2.326], [0.379, 8.926, 1.337], [8.213, 3.921, 6.319], [4.84, 5.884, 8.476], [3.458, 2.321, 2.066], [6.662, 9.264, 4.567], [2.899, 4.576, 3.737], [1.964, 5.391, 9.398], [0.866, 9.957, 6.488], [7.754, 0.893, 8.25], [0.769, 10.836, 9.783], [8.985, 7.2, 5.131], [6.34, 3.918, 2.379], [6.104, 8.9, 7.512], [10.74, 6.727, 10.017], [8.941, 8.616, 9.905], [2.243, 2.499, 9.402], [8.996, 4.957, 0.515], [6.989, 6.66, 0.059], [5.478, 1.118, 6.599], [5.039, 3.105, 8.145], [4.406, 4.409, 10.929], [10.365, 7.39, 7.29], [2.661, 1.822, 4.511], [7.789, 4.366, 9.048], [8.01, 1.587, 4.554], [0.139, 2.284, 3.903], [3.19, 7.611, 3.591], [8.485, 7.291, 2.285], [4.238, 9.92, 4.205], [10.917, 5.176, 4.989], [3.186, 9.648, 1.423], [10.563, 1.814, 6.616], [8.57, 9.588, 6.553], [10.387, 2.537, 9.642], [3.517, 9.371, 6.914], [4.176, 0.064, 9.507], [5.519, 6.926, 4.974], [2.284, 1.135, 6.945], [5.897, 8.98, 1.707], [5.308, 0.622, 1.46]], "Sn": [[7.545, 5.536, 1.818], [0.988, 6.653, 8.249], [10.281, 8.805, 5.847], [4.794, 9.941, 0.181], [5.187, 8.198, 3.405], [2.049, 7.951, 1.977]]}}, "structure_relaxed_by_dft": {"cubic_cell_side_angstrom": 10.936, "positions_angstrom": {"Hf": [[9.48, 5.47, 6.363], [0.927, 0.873, 5.372], [1.792, 3.051, 2.916]], "In": [[10.104, 6.521, 3.414], [8.614, 6.149, 9.602], [5.108, 2.828, 1.002], [9.103, 2.874, 3.335], [3.311, 0.341, 2.795], [7.152, 7.714, 6.03], [8.604, 3.081, 10.427], [2.247, 10.53, 8.343], [2.347, 8.801, 5.218], [0.958, 1.803, 10.831], [5.726, 1.288, 8.799], [7.8, 9.748, 8.523], [4.818, 6.421, 0.137], [10.887, 10.599, 2.515], [0.117, 8.915, 10.219], [6.376, 4.636, 7.424], [7.79, 8.552, 0.803], [5.051, 4.936, 3.845], [8.101, 10.525, 4.11], [1.054, 5.473, 0.319], [0.751, 2.96, 7.962], [3.536, 4.186, 8.98], [7.345, 0.676, 1.039], [8.434, 1.897, 6.597], [1.996, 5.351, 5.411], [3.88, 2.486, 6.214], [4.168, 7.771, 8.068], [5.243, 10.178, 5.996]], "O": [[6.625, 2.143, 10.596], [1.289, 1.047, 1.784], [10.781, 4.916, 7.757], [2.345, 6.953, 6.664], [2.816, 6.75, 0.686], [0.761, 6.336, 2.19], [8.63, 10.231, 2.047], [8.878, 2.026, 1.42], [4.674, 8.219, 10.038], [5.238, 4.019, 5.632], [6.802, 10.169, 10.465], [7.819, 6.368, 7.474], [1.66, 10.404, 3.887], [2.416, 3.925, 6.884], [0.979, 3.628, 1.179], [0.524, 7.953, 4.43], [1.797, 8.417, 8.967], [10.11, 10.49, 4.491], [8.696, 4.86, 3.365], [5.535, 6.358, 2.323], [0.361, 8.925, 1.369], [8.204, 3.923, 6.258], [4.846, 5.867, 8.361], [3.485, 2.365, 2.133], [6.659, 9.205, 4.541], [2.902, 4.593, 3.73], [2.005, 5.441, 9.397], [0.852, 9.951, 6.493], [7.753, 0.906, 8.275], [0.771, 10.841, 9.808], [8.972, 7.192, 5.119], [6.346, 3.879, 2.351], [6.101, 8.874, 7.495], [10.703, 6.719, 10.011], [8.937, 8.638, 9.888], [2.257, 2.537, 9.405], [8.973, 4.897, 0.494], [6.985, 6.638, 0.031], [5.491, 1.109, 6.591], [5.032, 3.085, 8.118], [4.43, 4.419, 10.876], [10.359, 7.377, 7.259], [2.616, 1.832, 4.523], [7.778, 4.305, 8.993], [7.958, 1.575, 4.548], [0.108, 2.242, 3.872], [3.184, 7.577, 3.622], [8.468, 7.263, 2.262], [4.246, 9.901, 4.183], [10.918, 5.147, 4.956], [3.166, 9.605, 1.434], [10.511, 1.824, 6.596], [8.545, 9.595, 6.524], [10.381, 2.534, 9.609], [3.52, 9.394, 6.909], [4.145, 0.061, 9.502], [5.507, 6.88, 4.971], [2.244, 1.165, 6.954], [5.866, 8.915, 1.678], [5.258, 0.598, 1.463]], "Sn": [[7.536, 5.506, 1.79], [0.99, 6.668, 8.254], [10.262, 8.795, 5.832], [4.76, 9.896, 0.178], [5.175, 8.163, 3.399], [2.02, 7.937, 2.023]]}}, "run_times": ["melt and quench on the learned potential PET-MAD-S 1.6 (with VASP's single points, to correct its pressure), 4 runs (97 to 100 atoms): 3,248 to 4,372 s each on 16 vCPUs (AMD EPYC, Intel Xeon).", "r²SCAN+rVV10 relaxation in VASP, 6 runs (97 to 100 atoms): 598 to 3,927 s each on 16 vCPUs (AMD EPYC, Intel Xeon).", "r²SCAN response to a field in VASP, 4 runs (97 to 100 atoms): 1,046 to 2,816 s each on 16 vCPUs (AMD EPYC).", "r²SCAN+rVV10 force constants in VASP, 4 runs (97 to 100 atoms): 971 to 1,459 s each on 16 vCPUs (AMD EPYC, Intel Xeon).", "r²SCAN+rVV10 elastic constants in VASP, 6 runs (97 to 100 atoms): 1,233 to 2,450 s each on 16 vCPUs (AMD EPYC, Intel Xeon).", "HSE06 levels in VASP, 4 runs (97 to 100 atoms): 233 to 389 s each on 16 vCPUs (AMD EPYC, Intel Xeon).", "r²SCAN optical spectrum in VASP, 4 runs (97 to 100 atoms): 1,375 to 2,344 s each on 16 vCPUs (AMD EPYC, Intel Xeon).", "melt and quench on the learned potential PET-MAD-S 1.6, 2 runs (97 atoms): 17,108 to 18,679 s each on 4 vCPUs (AMD EPYC)."]}